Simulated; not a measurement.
{"property": "adsorption energy", "adsorbate": "Ru(EtCp)2", "adsorbate_name": "bis(ethylcyclopentadienyl)ruthenium", "adsorbate_formula": "C14H18Ru", "surface": "bare monoclinic HfO₂(001)", "series": ["Adsorption of compounds of Ru on bare monoclinic HfO₂(001), changing the ligands", "Adsorption of Ru(EtCp)2 on monoclinic HfO₂(001), changing how the surface is ended"], "definition": "The energy of the slab with one adsorbate, less those of the relaxed clean slab and the free adsorbate, so that a negative one means binding. It has no zero-point, thermal or spin–orbit term.", "method": "Plane-wave PAW DFT, with a dipole correction and Gaussian smearing of 0.01 eV, extrapolated to none. r²SCAN+rVV10 relaxed the slabs at a cutoff of 570 eV with the Γ point. rev-vdW-DF2, RPBE-D3, HSE06-D3 and ωB97M-V are self-consistent single points on those structures, at 510 eV (570 for ωB97M-V). D3 is the dftd3 library's, with zero damping for RPBE and Becke–Johnson damping for HSE06. The free adsorbate is in a box, at Γ, relaxed from a conformer that the learned potential OrbMol chose. The DFT code's cutoffs are the middle of a smooth edge, and its single points have its search for lower electronic states. The slab's runs have no spin, and that with the adsorbate was tested for a magnetic state.", "slab": "The slab was cut from the bulk crystal, with 4 trilayers, of which the lowest is held. Its back is bare and relaxed. Its cell has 64 O and 32 Hf, and one adsorbate on one side, which is 0.95 per nm².", "search": "The learned potential PET-MAD with D3 and another learned potential proposed poses from 240 starts and 48 further moves. DFT took a few steps in 14 trials, and went on to relax 5. The search was for the whole molecule, and didn't look for its reactions, whose products may lie much lower. A further search with PET-MAD, from 80 more starts, let the molecule's ligands slip on its metal, and DFT's trials include its best whole poses. Starts were put in contact, so a barrier may lie between the gas and a structure here.", "known_errors": "Against 25 measured energies of small molecules on bare MgO, TiO₂ and ZnO, r²SCAN+rVV10 passed our check. It missed them by 0.12 eV on average (20% of their mean), always binding too strongly, and changes between like cases by 0.08 eV (23%). The other methods' errors in the energies were 9% in rev-vdW-DF2, 17% in RPBE-D3, 24% in HSE06-D3 and 19% in ωB97M-V. None of those adsorbates had Ru, so this case counts as unchecked. In 76 adsorptions of molecules on silicon and, less often, its oxide and nitride, mostly weak ones, the mean differences from our values corrected to CCSD(T) were 8% (0.05 eV) for r²SCAN+rVV10, 10% for rev-vdW-DF2, 12% for ωB97M-V, 15% for RPBE-D3 and 17% for HSE06-D3. In 70 random cases, two searches that were at least as thorough as this one differed by over 0.05 eV in five (by up to 1.2 eV, or about 50%), and in a sixth only one of them found a minimum with the molecule whole. So a lower structure is missed in a few per cent or more. In 25 cases, 1.3 to 2 times the area moved the energy by 0.02 eV on average (1%), and 0.19 at most. In 27 cases on nine crystalline faces, a slab half as thick again moved it by 0.01 eV on average (1%) and 0.08 at most, but on rutile TiO₂(110) the thickness moved it by up to 0.3 eV (12%).", "notes": ["A ligand has slipped or loosened, so that 7 of the molecule's 10 Ru–C bonds are still near a normal length.", "The energies here count from a higher, metastable form.", "Relaxed again without the slab, the molecule ended 0.01 eV below its first form in r²SCAN+rVV10, and the energies count from that lower one, which needn't be the lower in the other functionals."], "doubts": ["Some of these results are doubtful; see the notes after them."], "adsorption_energy_eV": {"r²SCAN+rVV10": -1.38, "rev-vdW-DF2": -0.81, "RPBE-D3": -0.71, "HSE06-D3": -1.56, "ωB97M-V": -1.35}, "agreement": "The 5 functionals agree on the sign. They span 0.85 eV, or 62% of r²SCAN+rVV10's value.", "in_r²SCAN+rVV10": {"geometry": {"about": "A bond here is a distance within 0.4 Å of the sum of two covalent radii, or 0.3 Å with H.", "binding": "Its Ru is bonded to 1 O of the surface; 5 of its C are each bonded to 1 Hf of the surface. Within the adsorbate 3 Ru–C bonds opened. Within the slab 1 Hf–O bond opened and 1 Hf–O bond formed.", "bonds_to_the_surface": {"adsorbate Ru (which had bonds to 10 C) to surface O (which had bonds to 2 Hf)": {"ang": [2.07], "bond_index_ICOBI": [0.35]}, "adsorbate C (which had bonds to 2 C, 1 H and 1 Ru) to surface Hf (which had bonds to 5 O)": {"ang": [2.47, 2.51, 2.62, 2.78], "bond_index_ICOBI": [0.2, 0.22, 0.2, 0.13]}, "adsorbate C (which had bonds to 3 C and 1 Ru) to surface Hf (which had bonds to 5 O)": {"ang": [2.74], "bond_index_ICOBI": [0.13]}}, "height_of_its_lowest_C_over_the_outermost_O_ang": 0.91, "its_most_changed_bonds_free_and_adsorbed_ang": {"Ru–C": [[2.176, 3.847], [2.179, 3.407], [2.185, 3.328], [2.177, 2.347]], "C–C": [[1.432, 1.402], [1.428, 1.404], [1.429, 1.452], [1.433, 1.447]], "C–H": [[1.079, 1.091], [1.079, 1.083], [1.091, 1.094], [1.097, 1.095]]}, "largest_move_in_the_slab_but_for_H_ang": {"O": 2.06}, "shortest_distance_to_its_periodic_images_ang": 2.37}, "parts_of_the_energy_eV": {"straining_the_slab": 1.41, "straining_the_adsorbate": 3.3, "between_its_periodic_images_without_the_slab": -0.07, "joining_the_two_in_those_shapes": -6.02}, "rVV10's_term_within_the_whole_eV": -1.0, "bader_charges_e": {"net_on_the_adsorbate's_atoms": 0.16, "at_its_closest_bonds_before_and_after": {"adsorbate Ru (which had bonds to 10 C)": [0.66, 0.79], "surface O (which had bonds to 2 Hf)": [-1.32, -1.29], "adsorbate C (which had bonds to 3 C and 1 Ru)": [-0.09, -0.07], "adsorbate C (which had bonds to 2 C, 1 H and 1 Ru)": [-0.11, -0.29]}}, "dipole_of_the_free_adsorbate_debye": 0.41, "shift_of_the_vacuum_level_on_adsorption_eV": -1.1, "other_relaxed_structures": [{"binding": "2 of its C are each bonded to 1 Hf of the surface.", "closest_bonds": ["adsorbate C (which had bonds to 2 C, 1 H and 1 Ru) to surface Hf (which had bonds to 5 O), 2.71 Å", "adsorbate C (which had bonds to 2 C, 1 H and 1 Ru) to surface Hf (which had bonds to 5 O), 2.77 Å"], "energy_from_the_same_zero_eV": -1.29}, {"binding": "Its H is near enough to the surface's Hf for a long or partial bond.", "closest_bonds": ["adsorbate H (which had bonds to 1 C) to surface Hf (which had bonds to 5 O), 2.46 Å"], "energy_from_the_same_zero_eV": -1.08}], "structure": {"about": "In Å, from the slab's nearest atom, with z along the outward normal.", "cell_ang": [[10.179, 0.0, 0.0], [0.0, 10.368, 0.0], [0.0, 0.0, 34.0]], "adsorbate": ["Ru -1.04 -3.14 1.95", "C -4.56 -1.59 2.08", "C -3.41 -0.80 1.95", "C -3.21 0.57 2.50", "C -1.80 0.81 3.06", "C -2.48 -1.53 1.15", "C -3.07 -2.81 0.83", "C -4.38 -2.81 1.39", "H -5.46 -1.29 2.58", "H -3.40 1.30 1.71", "H -3.96 0.75 3.27", "H -1.59 0.11 3.88", "H -1.71 1.82 3.44", "H -1.04 0.66 2.29", "H -1.55 -1.11 0.76", "H -2.77 -3.56 0.11", "H -5.05 -3.65 1.39", "C 0.51 -4.21 2.91", "C 0.18 -3.02 3.66", "C 1.10 -1.89 3.98", "C 1.82 -1.30 2.77", "C -1.20 -3.14 4.07", "C -1.72 -4.35 3.56", "C -0.67 -5.01 2.83", "H 1.46 -4.42 2.44", "H 0.53 -1.10 4.49", "H 1.84 -2.24 4.71", "H 1.10 -0.82 2.10", "H 2.37 -2.06 2.21", "H 2.53 -0.52 3.08", "H -1.74 -2.40 4.64", "H -2.74 -4.70 3.65", "H -0.75 -5.94 2.27"], "nearest_atoms_of_the_slab": ["O 0.00 0.00 0.00", "O -0.26 -2.83 0.05", "O -5.10 -5.41 0.00", "O -2.50 -5.20 -1.47", "Hf -4.19 -1.17 -0.64", "O -2.38 2.50 -0.23", "O 0.20 -5.74 -0.06", "Hf -0.65 -4.33 -1.22", "O 2.83 -2.65 -0.35", "O -2.73 -0.13 -1.51", "O -5.32 0.20 0.10", "Hf -6.16 -4.03 -1.14", "O -4.62 -2.83 -1.90", "Hf -1.20 1.15 -1.09", "Hf 1.11 -1.53 -0.84", "O -1.79 -3.21 -2.81", "Hf -3.82 -6.58 -0.92", "Hf -3.35 -4.38 -3.38", "O 0.04 -0.49 -2.56"]}}, "orbital_levels_from_the_vacuum_eV": {"about": "A thin slab's edges differ from a thick crystal's, and may be those of either face. An empty level within 1.2 eV of the vacuum is left out.", "r²SCAN+rVV10": {"clean_slab_over_the_whole_zone": {"highest_filled": -7.39, "lowest_empty": -3.16}, "free_adsorbate": {"highest_filled": -4.71}, "with_the_adsorbate_on_the_mesh": {"highest_filled": -4.67, "lowest_empty": -2.64, "shares_of_those_on_the_adsorbate": [0.91, 0.87]}}, "HSE06": {"clean_slab_over_the_whole_zone": {"highest_filled": -8.09, "lowest_empty": -2.76}, "free_adsorbate": {"highest_filled": -5.49}, "with_the_adsorbate_on_the_mesh": {"highest_filled": -5.28, "lowest_empty": -2.22, "shares_of_those_on_the_adsorbate": [0.91, 0.85]}}}, "notes_on_the_results": {"doubts": ["It counts as whole, but has 3 Ru–C bonds stretched by over 18%, and so has gone part of the way to a reaction."]}, "runs_below": "They are those on the slab with its adsorbate, and any that ran out of memory. The references' had like inputs, and are left out with their warnings. The first steps were stopped after six on purpose, which the DFT code can call a failure.", "run_times": ["run in the DFT code that needed more memory, 5 runs: 72 to 1,052 s each on 8 vCPUs (AMD EPYC, Intel Xeon).", "relaxations with a learned potential, and not DFT (129 atoms): 54 s on one shared H100.", "search for poses with the learned potential PET-MAD-S 1.6.0 and D3, 2 runs (129 atoms): 1,188 to 1,834 s each on 16 vCPUs (AMD EPYC, Intel Xeon).", "r²SCAN+rVV10 first steps from several poses in the DFT code, 4 runs (129 atoms): 505 to 1,379 s each on 8 vCPUs (Intel Xeon).", "r²SCAN+rVV10 relaxation, 6 runs (129 atoms): 250 to 810 s each on 8 vCPUs (AMD EPYC, Intel Xeon).", "r²SCAN+rVV10 single point, 2 runs (129 atoms): 620 to 2,538 s each on 8 vCPUs (AMD EPYC, Intel Xeon).", "r²SCAN+rVV10 single point (129 atoms): 182 s on 16 vCPUs (AMD EPYC).", "rev-vdW-DF2 and RPBE single points (129 atoms): 53 s on 8 vCPUs (AMD EPYC).", "HSE06 single point (129 atoms): 705 s on 8 vCPUs (AMD EPYC).", "ωB97M-V single point (129 atoms): 2,462 s on 16 vCPUs (Intel Xeon)."]}